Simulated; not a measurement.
{"step": "Hf(CpH)Cl* → Hf(CpH)* + Cl*", "abbreviations": {"CpH": "cyclopentadiene, C5H6"}, "face": "HfN(100)", "about": "Part of a network of reactions for the thermal atomic layer deposition of HfN on itself. The slab was cut from the crystal at rev-vdW-DF2's lattice (a = 4.529 Å), and is 6.9 Å thick, with its lowest 50% of atoms held and Hf and N outermost. In rev-vdW-DF2 it had the lowest surface energy of 6 endings with the film's own formula, of 6 low-index faces that aren't polar, each in its smallest cell. In rev-vdW-DF2's tests of this slab with Cl, CO and an adatom, a finer k-mesh than the energies' moved an energy of adsorption by up to 0.02 eV (1.1%), a wider cell (where the site was the same) by 0.01 eV (0.6%), and more held layers by 0.07 eV (3.0%), where the percentages are of those energies' mean size. Its low work function can bring the program's warning of density in the vacuum, but 7.5 Å more vacuum moved the energies of NH₃, NH₂ and Br by at most 0.001 eV (0.1% of their binding). Vibrations are taken on a rigid slab, so by the reduced mass the stretch of a bond to one of its N, other than H's, can be a quarter or more too low.", "method": "Plane-wave PAW DFT in our DFT code. rev-vdW-DF2 made the structures and vibrations, from starts that learned potentials proposed, and r²SCAN+rVV10, optB88-vdW and RPBE are single points on those structures. optB88-vdW is close kin to rev-vdW-DF2, so their agreement shows little, and RPBE has no dispersion, so it binds large fragments too weakly. A star marks what is adsorbed. Each fragment is alone in its cell on a clean face, where a film that grows is crowded and rough. Energies are electronic, with no zero-point energy unless they say so. The slab is Hf40N40, with its lowest 40 atoms held, in a cell of 1.03 nm² by 25 Å, with a dipole correction. Its k-mesh is 2×2 shifted for structures and 3×3 for energies, which are extrapolated from a Gaussian smearing of 0.2 eV. Each energy had a search for lower electronic states. rev-vdW-DF2's also tested for a magnet, and the other methods have spin only where it found one. Wavenumbers are with the slab held still, so by the reduced mass the stretch of a bond to one of its atoms is too low, by up to about half where that atom is much the lighter. Reactants and products are each at their lowest found, and apart, from runs that aren't among those timed here. Atoms count as bonded within 1.22 times the sum of their covalent radii plus 0.1 Å, and hollows of different stacking aren't told apart.", "search": "The learned potential PET-MAD began 18 scans and 40 guesses with the bonds half made, and refined the lowest, which it also tried at 24 other places. Another learned potential climbed from 32 copies of the lowest tops. DFT tried 3 of the lowest paths, and a lower one may exist. Moves between sites and conformers are taken to be faster than the step. One calculator jumped between all these structures, which is the likely cause of any warning on its trajectory's energy.", "known_errors": ["Against 15 barriers of small molecules on Ru, Rh, Ir and NiAl, derived from measurements (three are those of functionals that match molecular beams, one of them RPBE), the mean absolute error was 0.41 eV (46% of the mean size) in rev-vdW-DF2, 0.50 (55%) in r²SCAN+rVV10, 0.35 (39%) in optB88-vdW and 0.16 (18%) in RPBE. On average rev-vdW-DF2 put the 7 from the gas 0.56 eV (77%) too low, the 5 splittings on the surface 0.29 eV (31%) too low and the 3 recombinations 0.28 eV (22%) too high. In rev-vdW-DF2, 29 differences between them of over 0.2 eV (0.87 on average) were 58% off, and 86% had the right sign. So rev-vdW-DF2 missed our pass mark (0.2 eV and 25%, with differences under 50% off and 85% right in sign). RPBE met it. Trends between faces are barely tested. No measured case had a halogen, a precursor or a large ligand, or was on Mo or a silicide.", "In all 26 whole reactions that were checked against tabulated enthalpies (of metal halides, carbonyls and RuO₄), all four methods put the way from the gaseous precursor to the film too far uphill, by a mean 1.6 to 1.9 eV a molecule (47% to 57% of the mean size). Their spread doesn't show this error, and how it's shared among the steps is unknown.", "A random 162 steps were searched again on PET-MAD alone, about three times as hard and from another seed. In rev-vdW-DF2 its top was over 0.1 eV lower (about 14% of a typical barrier) in 24, and that much higher in 11. Only 10 of the lower ones were converged saddles that lead to the products, and those were at most 0.5 eV lower.", "As a test of the program alone, VASP made r²SCAN+rVV10 single points on the same structures for 1099 steps of smaller fragments without spin. Its barriers differed from our DFT code's by a mean 0.004 eV (0.6% of their mean size), and by at most 0.03."], "outcome": "The top is a saddle that was converged on DFT's forces, with a negative curvature along its mode. DFT relaxations from its two sides gave the structures before and after it. Those could stop at 0.05 eV/Å, so either may be a shelf and no true minimum.", "top_above_the_reactants_eV": {"rev-vdW-DF2": 0.91, "r²SCAN+rVV10": 0.96, "optB88-vdW": 0.89, "RPBE": 0.89, "range": "0.07 eV, 8% of their mean size (0.07 eV without RPBE)"}, "reaction_energy_eV": {"rev-vdW-DF2": 0.6, "r²SCAN+rVV10": 0.57, "optB88-vdW": 0.57, "RPBE": 0.4, "range": "0.20 eV, 37% of their mean size (0.03 eV without RPBE)", "signs": "agree"}, "rates": {"about": "By transition-state theory, at kT/h over the highest in free energy of the top and the two sides, with no tunnelling, diffusion or count of equivalent paths. Where two fragments meet, a constant is per site, and is to be multiplied by both coverages. The adsorbate's atoms vibrate harmonically on a rigid slab, with imaginary modes and those under 50 cm⁻¹ raised to that, which understates the entropy of what is loosely bound.", "°C": [200, 300, 400], "forward": {"rev-vdW-DF2_zero_point_change_to_the_top_eV": -0.01, "rev-vdW-DF2_prefactor_over_the_top_at_300_°C_per_s": "4.6e+12", "log10_rate_constant_per_s": {"rev-vdW-DF2": [3.1, 4.8, 6.0], "r²SCAN+rVV10": [2.5, 4.3, 5.6], "optB88-vdW": [3.3, 4.9, 6.1], "RPBE": [3.3, 5.0, 6.1], "range": [0.8, 0.7, 0.5], "range_without_RPBE": [0.8, 0.6, 0.5]}}, "backward": {"rev-vdW-DF2_zero_point_change_to_the_top_eV": 0.01, "rev-vdW-DF2_prefactor_over_the_top_at_300_°C_per_s": "1.1e+12", "log10_rate_constant_per_s": {"rev-vdW-DF2": [8.6, 9.2, 9.6], "r²SCAN+rVV10": [7.8, 8.5, 9.0], "optB88-vdW": [8.6, 9.2, 9.6], "RPBE": [6.8, 7.7, 8.4], "range": [1.8, 1.5, 1.2], "range_without_RPBE": [0.8, 0.7, 0.6]}}}, "in_rev-vdW-DF2": {"apart": {"Hf(CpH)Cl*": "Hf to 4 Hf and 1 N; C to 1 Hf; Cl to 1 Hf", "Hf(CpH)*": "Hf to 4 Hf and 1 N; C to 1 Hf", "Cl*": "Cl to 1 Hf"}, "along_the_path": {"before": {"eV_against_the_top_on_the_structures_mesh": -0.9, "parting_Hf1–Cl13_Å": 2.5, "bonded": "Hf to 4 Hf and 1 N; C to 1 Hf; Cl to 1 Hf"}, "top": {"eV_against_the_top_on_the_structures_mesh": 0.0, "parting_Hf1–Cl13_Å": 3.66, "bonded": "Hf to 4 Hf and 1 N; C to 1 Hf; Cl to 2 Hf"}, "after": {"eV_against_the_top_on_the_structures_mesh": -0.2, "parting_Hf1–Cl13_Å": 4.79, "bonded": "Hf to 4 Hf and 1 N; C to 1 Hf; Cl to 1 Hf"}}, "at_the_top": {"bonds_to_the_slab_Å": {"Hf1–N(s)": [2.15], "Hf1–Hf(s)": [3.06, 3.11, 3.17, 3.18], "C6–Hf(s)": [2.5], "Cl13–Hf(s)": [2.76, 2.79]}, "own_bonds_Å": {"Hf1–C2": 2.5, "Hf1–C4": 2.35, "C2–C4": 1.41, "Hf1–C6": 2.29, "C4–C6": 1.51, "Hf1–C8": 2.79, "C6–C8": 1.54, "Hf1–C11": 2.47, "C2–C11": 1.41, "C8–C11": 1.53}, "bader_charge_e": -0.65, "bader_charges_e": {"Hf1": 1.13, "C2": -0.12, "C4": -0.23, "C6": -0.48, "C8": 0.02, "C11": -0.26, "Cl13": -0.76}, "work_function_eV": {"clean": 2.87, "with_it": 3.63}, "d_band_centre_of_the_bonded_atoms_when_clean_eV": 1.44, "largest_move_of_a_slab_atom_Å": 0.17, "wavenumbers_cm-1": "51i 48 69 76 91 121 132 139 203 229 253 315 408 528 622 680 712 788 847 875 899 931 960 990 1046 1053 1103 1122 1221 1252 1367 1395 1427 2778 2902 2919 3078 3121 3144", "structure_Å": "Hf1 0.00 0.00 2.09; C2 0.00 -0.97 4.40; H3 0.72 -0.60 5.13; C4 0.30 -1.92 3.41; H5 1.18 -2.56 3.37; C6 -0.91 -2.06 2.52; H7 -1.10 -3.09 2.17; C8 -2.06 -1.42 3.34; H9 -2.83 -0.96 2.70; H10 -2.56 -2.17 4.00; C11 -1.27 -0.40 4.17; H12 -1.75 0.31 4.84; Cl13 0.61 3.61 2.29; Hf(s) 1.11 2.11 0.00; Hf(s) 2.16 -0.99 -0.02; Hf(s) -1.99 1.05 -0.06; Hf(s) -0.93 -2.05 0.02; N(s) 0.08 0.03 -0.05; Hf(s) 0.11 5.02 -0.03"}}, "run_times": ["a search for a fragment's poses with the learned potential PET-MAD (93 atoms): 715 s on 16 vCPUs (Intel Xeon).", "a search for a step's saddles with the learned potential PET-MAD (93 atoms): 928 s on 16 vCPUs (Intel Xeon).", "rev-vdW-DF2 search for a saddle and its ends in our DFT code, with the learned potential PET-MAD choosing the steps, 2 runs (93 atoms): 774 to 1,473 s each on 16 vCPUs (Intel Xeon).", "rev-vdW-DF2 relaxation of a slab in our DFT code (80 atoms): 41 s on 16 vCPUs (AMD EPYC).", "rev-vdW-DF2 single point on a slab in our DFT code, with a search for lower electronic states, 3 runs (80 to 93 atoms): 50 to 641 s each on 16 vCPUs (AMD EPYC, Intel Xeon).", "r²SCAN+rVV10 single point on a slab in our DFT code, with a search for lower electronic states, 2 runs (80 to 93 atoms): 185 to 246 s each on 16 vCPUs (AMD EPYC).", "optB88-vdW single point on a slab in our DFT code, with a search for lower electronic states, 2 runs (80 to 93 atoms): 68 to 78 s each on 16 vCPUs (AMD EPYC).", "RPBE single point on a slab in our DFT code, with a search for lower electronic states, 2 runs (80 to 93 atoms): 60 to 85 s each on 16 vCPUs (AMD EPYC).", "searches for saddles and their ends with a learned potential, and not DFT (93 atoms): 21 s on one shared H100.", "rev-vdW-DF2 force constants of an adsorbate by finite differences in our DFT code, 3 runs (93 atoms): 504 to 1,106 s each on 16 vCPUs (AMD EPYC, Intel Xeon)."]}